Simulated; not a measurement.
{"material": "amorphous Ta₀.₈Ba₀.₂O₂.₂ on SiGe₃", "family": "amorphous insulators on silicon, germanium and other cubic channels", "design": {"channel": "SiGe3", "host": "Ta", "guest": "Ba", "share": 0.2, "nitrogen": 0}, "what": "one periodic stack of amorphous Ta₀.₈Ba₀.₂O₂.₂ and SiGe₃(001), with two interfaces", "formula": "Ba7Ta28Ge64O93Si24", "method": "A stack is periodic, with two abrupt interfaces on SiGe₃(001), and has no native oxide, interlayer, hydrogen or fixed charge. The insulator has just enough extra anions to take the electrons of the faces' cut bonds. The channel is an unstrained, ordered cell of eight atoms, and not a random alloy. The insulator was melted and quenched between the faces by the learned potential PET-MAD, with every mass set to 25 u, under restraints that keep the channel whole, its back bonds free of anions, the anions apart and the film unpolarised. Then r²SCAN relaxed it for up to about eight steps at one k-point, with the channel's inner planes held, and lined up the two sides by the potentials at their atoms. The insulator's edges are medians over 6 cells of the glass alone, which PET-MAD quenched and r²SCAN relaxed. They are from PBE0 with 1/ε∞ of exact exchange, in one snapshot of PET-MAD's zero-point and 300 K vibrations. The channel's edges are HSE06's at r²SCAN's lattice, with the valence edge raised as spin–orbit coupling raises r²SCAN's. The code is our DFT code, but for the channel's lattice and spin–orbit shift and the glass's ε∞, which are VASP's.", "check_against_measurements": {"summary": "This method failed its check, against internal photoemission from one group on 12 channels and photoemission from seven groups on silicon. Between channels, a change in the insulator's conduction edge over the channel's valence edge was 0.68 eV off (root mean square), where 0.5 was allowed and predicting no change gives 0.70. A change of insulator was 0.69 eV off for electrons, against 0.64, and 0.87 for holes, against 0.92. Without silica, both were about twice as far off as predicting no change. Against internal photoemission, the conduction edges of insulators other than silica lay 0.5 eV too low on silicon, on average, and 0.5 eV too high on germanium. Barriers for holes were 0.7 eV too high on average, and Al₂O₃'s and HfO₂'s on silicon 0.9 to 2.3 eV too high. Nine of the alloy channels weren't compared, SiGe among them. The channel's gap, which the barrier for electrons subtracts, is unchecked, as are the density, the permittivity and the bonds.", "properties": {}}, "caveats": ["The potential feels no long-range field, and it sets where the ions near the interface end up, and so the interface's dipole. Melting eight pairs again in r²SCAN moved their mean barriers by up to 0.7 eV, and the standard errors leave that out.", "A stack has a gap if r²SCAN gives it over 0.3 eV at its one k-point. The others are averaged in, and the mean is unsound if they are the majority.", "By our own rule, a cell is partly crystallised if its cations' strongest Bragg peak is over half a perfect crystal's. Glassy ones have 0.15 to 0.4 of it, and some lie between.", "The hybrid's gaps of these glasses can miss those of real films by about 2 eV either way. Silica's is 9.9 eV against a measured 8.9 (Afanas'ev and Stesmans, 2000)."], "this_stack": {"electron_barrier_ev": 1.484, "hole_barrier_ev": 3.401, "r2scan_gap_at_one_k_point_ev": 0.851}, "mean_of_all_stacks": {"electron_barrier_ev": 1.442, "hole_barrier_ev": 3.443, "percent_with_a_gap": 100.0}, "partly_crystallised": false, "strongest_bragg_peak_of_the_cations": 0.199, "mean_atom_of_the_channel_faces": {"bonds_to_insulator_anions": 2.125, "bonds_to_insulator_cations": 0.0, "bonds_along_the_face": 0.0, "share_with_under_four_bonds": 0.0}, "largest_force_left_ev_angstrom": 0.064, "quench_ps": 13.8, "structure_from_learned_potential": {"lattice_angstrom": [[11.229, 0.0, 0.0], [0.0, 11.229, 0.0], [0.0, 0.0, 31.77]], "sites_fractional": [["Ge", 0.0048, 0.9907, 0.4245], ["Ge", 0.2243, 0.2027, 0.4444], ["Ge", 0.0236, 0.5065, 0.4418], ["Ge", 0.21, 0.7384, 0.4379], ["Ge", 0.4997, 0.006, 0.4415], ["Ge", 0.7068, 0.2208, 0.4437], ["Ge", 0.5073, 0.516, 0.4456], ["Ge", 0.7381, 0.6903, 0.4619], ["Ge", 0.3718, 0.1196, 0.395], ["Ge", 0.3691, 0.6237, 0.3994], ["Ge", 0.8584, 0.1257, 0.3962], ["Ge", 0.8672, 0.6166, 0.4017], ["Si", 0.13, 0.3646, 0.4002], ["Si", 0.1236, 0.8636, 0.3851], ["Si", 0.6203, 0.3785, 0.4003], ["Si", 0.6337, 0.8629, 0.4045], ["Si", 0.2502, 0.997, 0.3509], ["Si", 0.2488, 0.4937, 0.3558], ["Si", 0.7391, 0.991, 0.3552], ["Si", 0.7463, 0.4948, 0.3558], ["Ge", 0.9968, 0.2506, 0.3552], ["Ge", 0.9869, 0.738, 0.3517], ["Ge", 0.4988, 0.2541, 0.3546], ["Ge", 0.5011, 0.7534, 0.3569], ["Ge", 0.1264, 0.1236, 0.3093], ["Ge", 0.3736, 0.3764, 0.3093], ["Ge", 0.1264, 0.6236, 0.3093], ["Ge", 0.3736, 0.8764, 0.3093], ["Ge", 0.6264, 0.1236, 0.3093], ["Ge", 0.8736, 0.3764, 0.3093], ["Ge", 0.6264, 0.6236, 0.3093], ["Ge", 0.8736, 0.8764, 0.3093], ["Ge", 0.0014, 0.9986, 0.2641], ["Ge", 0.2486, 0.2514, 0.2641], ["Ge", 0.0014, 0.4986, 0.2641], ["Ge", 0.2486, 0.7514, 0.2641], ["Ge", 0.5014, 0.9986, 0.2641], ["Ge", 0.7486, 0.2514, 0.2641], ["Ge", 0.5014, 0.4986, 0.2641], ["Ge", 0.7486, 0.7514, 0.2641], ["Ge", 0.3736, 0.1236, 0.2199], ["Ge", 0.3736, 0.6236, 0.2199], ["Ge", 0.8736, 0.1236, 0.2199], ["Ge", 0.8736, 0.6236, 0.2199], ["Si", 0.1264, 0.3764, 0.2199], ["Si", 0.1264, 0.8764, 0.2199], ["Si", 0.6264, 0.3764, 0.2199], ["Si", 0.6264, 0.8764, 0.2199], ["Si", 0.2486, 0.9986, 0.1767], ["Si", 0.2486, 0.4986, 0.1767], ["Si", 0.7486, 0.9986, 0.1767], ["Si", 0.7486, 0.4986, 0.1767], ["Ge", 0.0014, 0.2514, 0.1767], ["Ge", 0.0014, 0.7514, 0.1767], ["Ge", 0.5014, 0.2514, 0.1767], ["Ge", 0.5014, 0.7514, 0.1767], ["Ge", 0.1264, 0.1236, 0.1325], ["Ge", 0.3736, 0.3764, 0.1325], ["Ge", 0.1264, 0.6236, 0.1325], ["Ge", 0.3736, 0.8764, 0.1325], ["Ge", 0.6264, 0.1236, 0.1325], ["Ge", 0.8736, 0.3764, 0.1325], ["Ge", 0.6264, 0.6236, 0.1325], ["Ge", 0.8736, 0.8764, 0.1325], ["Ge", 0.0034, 0.0003, 0.0866], ["Ge", 0.2508, 0.2532, 0.0855], ["Ge", 0.9984, 0.5056, 0.0905], ["Ge", 0.2561, 0.7493, 0.0867], ["Ge", 0.4996, 0.9996, 0.0884], ["Ge", 0.7504, 0.2515, 0.0875], ["Ge", 0.5036, 0.5023, 0.0856], ["Ge", 0.7479, 0.7521, 0.0856], ["Ge", 0.3761, 0.1198, 0.0421], ["Ge", 0.3626, 0.6077, 0.0401], ["Ge", 0.8667, 0.1173, 0.0434], ["Ge", 0.8766, 0.6212, 0.043], ["Si", 0.1304, 0.3989, 0.0472], ["Si", 0.1438, 0.891, 0.0443], ["Si", 0.6383, 0.383, 0.0423], ["Si", 0.6235, 0.8819, 0.0435], ["Si", 0.2871, 0.9781, 0.994], ["Si", 0.1698, 0.5202, 0.9865], ["Si", 0.7186, 0.0217, 0.999], ["Si", 0.7847, 0.4754, 0.9968], ["Ge", 0.9915, 0.272, 0.0135], ["Ge", 0.0263, 0.7481, 0.0088], ["Ge", 0.524, 0.236, 0.0045], ["Ge", 0.4859, 0.7611, 0.0022], ["O", 0.8889, 0.1788, 0.7487], ["Ta", 0.1124, 0.5864, 0.5895], ["O", 0.4752, 0.666, 0.6834], ["O", 0.1558, 0.8213, 0.6685], ["O", 0.1653, 0.0695, 0.75], ["O", 0.2431, 0.0447, 0.9511], ["O", 0.1065, 0.2302, 0.9788], ["Ta", 0.9228, 0.8782, 0.8298], ["O", 0.0035, 0.2859, 0.9068], ["O", 0.1341, 0.122, 0.867], ["Ta", 0.5143, 0.7472, 0.625], ["O", 0.5799, 0.596, 0.7949], ["Ta", 0.9179, 0.9253, 0.9244], ["O", 0.979, 0.6332, 0.5471], ["O", 0.7763, 0.7896, 0.5026], ["O", 0.3796, 0.4525, 0.7911], ["O", 0.772, 0.5309, 0.9494], ["O", 0.4993, 0.8935, 0.7971], ["Ta", 0.9265, 0.035, 0.6458], ["Ta", 0.2063, 0.893, 0.612], ["Ta", 0.8694, 0.5674, 0.838], ["O", 0.0777, 0.3529, 0.711], ["O", 0.6112, 0.195, 0.5678], ["Ta", 0.1849, 0.1141, 0.8095], ["O", 0.2779, 0.0049, 0.6547], ["Ta", 0.3322, 0.8462, 0.7826], ["O", 0.0192, 0.4381, 0.5797], ["O", 0.158, 0.6651, 0.9914], ["O", 0.7115, 0.7394, 0.6454], ["O", 0.8824, 0.8851, 0.6774], ["O", 0.853, 0.4715, 0.7931], ["O", 0.5942, 0.1214, 0.4626], ["Ba", 0.0309, 0.6605, 0.7065], ["O", 0.0162, 0.9929, 0.8086], ["O", 0.0768, 0.235, 0.789], ["O", 0.3526, 0.4975, 0.8708], ["Ba", 0.7443, 0.3303, 0.7127], ["O", 0.6575, 0.0126, 0.7242], ["Ta", 0.424, 0.5928, 0.8206], ["O", 0.2776, 0.2416, 0.7066], ["O", 0.3625, 0.9438, 0.7317], ["O", 0.5817, 0.7653, 0.574], ["O", 0.8349, 0.9677, 0.8734], ["O", 0.118, 0.2865, 0.6288], ["O", 0.2586, 0.1729, 0.4996], ["O", 0.002, 0.5407, 0.8767], ["O", 0.8808, 0.1535, 0.5946], ["O", 0.7792, 0.9541, 0.9596], ["O", 0.9707, 0.796, 0.9596], ["Ta", 0.4793, 0.4728, 0.6625], ["Ba", 0.4814, 0.1247, 0.6652], ["O", 0.7554, 0.2698, 0.4936], ["O", 0.8305, 0.3483, 0.5641], ["O", 0.1582, 0.5294, 0.648], ["Ta", 0.3799, 0.4058, 0.9203], ["O", 0.4416, 0.4656, 0.4917], ["Ba", 0.3871, 0.3282, 0.5496], ["O", 0.8701, 0.4125, 0.6503], ["O", 0.4042, 0.6873, 0.7627], ["O", 0.5999, 0.5067, 0.7128], ["O", 0.7685, 0.5725, 0.5744], ["O", 0.3062, 0.7182, 0.8289], ["O", 0.3793, 0.871, 0.9813], ["O", 0.5726, 0.7082, 0.9568], ["O", 0.0106, 0.8356, 0.8815], ["Ta", 0.6215, 0.6126, 0.9108], ["O", 0.5526, 0.8957, 0.6562], ["O", 0.8799, 0.3648, 0.9813], ["Ta", 0.9321, 0.4283, 0.9184], ["O", 0.1218, 0.6219, 0.4594], ["O", 0.3939, 0.9753, 0.4825], ["O", 0.1838, 0.8204, 0.7508], ["O", 0.2661, 0.9615, 0.8187], ["Ba", 0.8675, 0.2142, 0.8299], ["O", 0.7858, 0.5539, 0.49], ["Ta", 0.3691, 0.3187, 0.7519], ["O", 0.8162, 0.4172, 0.8759], ["Ta", 0.5591, 0.6538, 0.7364], ["O", 0.3613, 0.8005, 0.6114], ["O", 0.6599, 0.1095, 0.8102], ["O", 0.6688, 0.7778, 0.7293], ["O", 0.5127, 0.2635, 0.7394], ["O", 0.9891, 0.4335, 0.4898], ["O", 0.13, 0.0662, 0.4518], ["Ta", 0.8253, 0.7038, 0.6021], ["O", 0.0068, 0.0535, 0.9366], ["O", 0.0607, 0.4943, 0.9542], ["O", 0.8033, 0.0427, 0.5226], ["O", 0.0544, 0.9808, 0.6125], ["O", 0.9312, 0.8938, 0.4591], ["O", 0.7522, 0.6478, 0.8733], ["Ta", 0.2262, 0.9911, 0.5052], ["O", 0.4519, 0.3, 0.9611], ["Ta", 0.2103, 0.3723, 0.6676], ["Ta", 0.8846, 0.4979, 0.5329], ["O", 0.2245, 0.8249, 0.4854], ["O", 0.3534, 0.368, 0.6333], ["O", 0.9569, 0.6541, 0.6311], ["O", 0.7473, 0.0331, 0.6469], ["O", 0.2689, 0.9808, 0.5619], ["O", 0.2897, 0.5034, 0.9563], ["O", 0.0492, 0.036, 0.6929], ["O", 0.5115, 0.66, 0.8712], ["Ta", 0.7589, 0.1946, 0.548], ["O", 0.5766, 0.3458, 0.655], ["O", 0.547, 0.4654, 0.917], ["O", 0.9356, 0.1973, 0.6683], ["O", 0.8704, 0.85, 0.5763], ["O", 0.3483, 0.4527, 0.7071], ["O", 0.6281, 0.126, 0.984], ["Ta", 0.6411, 0.9736, 0.7823], ["O", 0.1459, 0.7552, 0.5859], ["O", 0.7759, 0.8868, 0.7985], ["O", 0.2443, 0.5388, 0.5621], ["O", 0.4957, 0.5683, 0.6135], ["O", 0.5822, 0.6516, 0.4643], ["O", 0.9392, 0.709, 0.813], ["Ba", 0.4055, 0.6922, 0.5271], ["Ta", 0.0384, 0.1912, 0.7283], ["Ta", 0.205, 0.9461, 0.7063], ["O", 0.3175, 0.2112, 0.7976], ["Ta", 0.1465, 0.1685, 0.9245], ["O", 0.2685, 0.2814, 0.9096], ["Ta", 0.9453, 0.3142, 0.6156], ["Ta", 0.7088, 0.8964, 0.6808], ["O", 0.0578, 0.965, 0.5233], ["Ta", 0.8957, 0.9075, 0.5188], ["Ba", 0.1829, 0.6879, 0.8968]]}, "structure_after_r2scan": {"lattice_angstrom": [[11.229, 0.0, 0.0], [0.0, 11.229, 0.0], [0.0, 0.0, 31.77]], "sites_fractional": [["Ge", 0.0034, 0.993, 0.4239], ["Ge", 0.2266, 0.201, 0.4424], ["Ge", 0.0293, 0.5071, 0.4422], ["Ge", 0.2112, 0.7415, 0.434], ["Ge", 0.5044, 0.0065, 0.4393], ["Ge", 0.7105, 0.222, 0.4418], ["Ge", 0.5068, 0.5157, 0.4437], ["Ge", 0.7415, 0.6809, 0.4613], ["Ge", 0.3735, 0.1172, 0.3939], ["Ge", 0.3718, 0.6268, 0.3979], ["Ge", 0.8593, 0.1264, 0.3953], ["Ge", 0.8703, 0.6114, 0.4025], ["Si", 0.132, 0.3655, 0.4003], ["Si", 0.1207, 0.8676, 0.3837], ["Si", 0.6219, 0.3786, 0.3999], ["Si", 0.6403, 0.8607, 0.4057], ["Si", 0.2502, 0.998, 0.3497], ["Si", 0.2503, 0.4955, 0.355], ["Si", 0.7391, 0.9904, 0.3548], ["Si", 0.7476, 0.495, 0.355], ["Ge", 0.9985, 0.2517, 0.3547], ["Ge", 0.9857, 0.7369, 0.3516], ["Ge", 0.4996, 0.2542, 0.3539], ["Ge", 0.5055, 0.7572, 0.3562], ["Ge", 0.1264, 0.1236, 0.3093], ["Ge", 0.3736, 0.3764, 0.3093], ["Ge", 0.1264, 0.6236, 0.3093], ["Ge", 0.3736, 0.8764, 0.3093], ["Ge", 0.6264, 0.1236, 0.3093], ["Ge", 0.8736, 0.3764, 0.3093], ["Ge", 0.6264, 0.6236, 0.3093], ["Ge", 0.8736, 0.8764, 0.3093], ["Ge", 0.0014, 0.9986, 0.2641], ["Ge", 0.2486, 0.2514, 0.2641], ["Ge", 0.0014, 0.4986, 0.2641], ["Ge", 0.2486, 0.7514, 0.2641], ["Ge", 0.5014, 0.9986, 0.2641], ["Ge", 0.7486, 0.2514, 0.2641], ["Ge", 0.5014, 0.4986, 0.2641], ["Ge", 0.7486, 0.7514, 0.2641], ["Ge", 0.3736, 0.1236, 0.2199], ["Ge", 0.3736, 0.6236, 0.2199], ["Ge", 0.8736, 0.1236, 0.2199], ["Ge", 0.8736, 0.6236, 0.2199], ["Si", 0.1264, 0.3764, 0.2199], ["Si", 0.1264, 0.8764, 0.2199], ["Si", 0.6264, 0.3764, 0.2199], ["Si", 0.6264, 0.8764, 0.2199], ["Si", 0.2486, 0.9986, 0.1767], ["Si", 0.2486, 0.4986, 0.1767], ["Si", 0.7486, 0.9986, 0.1767], ["Si", 0.7486, 0.4986, 0.1767], ["Ge", 0.0014, 0.2514, 0.1767], ["Ge", 0.0014, 0.7514, 0.1767], ["Ge", 0.5014, 0.2514, 0.1767], ["Ge", 0.5014, 0.7514, 0.1767], ["Ge", 0.1264, 0.1236, 0.1325], ["Ge", 0.3736, 0.3764, 0.1325], ["Ge", 0.1264, 0.6236, 0.1325], ["Ge", 0.3736, 0.8764, 0.1325], ["Ge", 0.6264, 0.1236, 0.1325], ["Ge", 0.8736, 0.3764, 0.1325], ["Ge", 0.6264, 0.6236, 0.1325], ["Ge", 0.8736, 0.8764, 0.1325], ["Ge", 0.0034, 0.9989, 0.0867], ["Ge", 0.2509, 0.2526, 0.0855], ["Ge", 0.9989, 0.5045, 0.0902], ["Ge", 0.2558, 0.7484, 0.0863], ["Ge", 0.5002, 0.9989, 0.0882], ["Ge", 0.7498, 0.2503, 0.0872], ["Ge", 0.5029, 0.5023, 0.0854], ["Ge", 0.748, 0.7512, 0.086], ["Ge", 0.3752, 0.119, 0.0414], ["Ge", 0.359, 0.6037, 0.0391], ["Ge", 0.864, 0.1124, 0.0427], ["Ge", 0.8747, 0.619, 0.0423], ["Si", 0.1293, 0.396, 0.046], ["Si", 0.1404, 0.8868, 0.043], ["Si", 0.6347, 0.3799, 0.041], ["Si", 0.6226, 0.8782, 0.0428], ["Si", 0.2858, 0.9739, 0.9946], ["Si", 0.1687, 0.5129, 0.9853], ["Si", 0.7174, 0.0171, 0.998], ["Si", 0.783, 0.4724, 0.9965], ["Ge", 0.9879, 0.2678, 0.0144], ["Ge", 0.0242, 0.7424, 0.0073], ["Ge", 0.5242, 0.2311, 0.0023], ["Ge", 0.4827, 0.7583, 0.0027], ["O", 0.8797, 0.1611, 0.7471], ["Ta", 0.1132, 0.5754, 0.5925], ["O", 0.4762, 0.6578, 0.6804], ["O", 0.1603, 0.8133, 0.6666], ["O", 0.1689, 0.0657, 0.7471], ["O", 0.2433, 0.041, 0.9513], ["O", 0.0957, 0.221, 0.9773], ["Ta", 0.9258, 0.8633, 0.8275], ["O", 0.9954, 0.2715, 0.9055], ["O", 0.1383, 0.1123, 0.8663], ["Ta", 0.5189, 0.7357, 0.6196], ["O", 0.5817, 0.5943, 0.7932], ["Ta", 0.9127, 0.9134, 0.9227], ["O", 0.9707, 0.6302, 0.5515], ["O", 0.7896, 0.7748, 0.5026], ["O", 0.3871, 0.445, 0.7896], ["O", 0.7687, 0.5279, 0.9491], ["O", 0.5058, 0.8757, 0.7932], ["Ta", 0.9289, 0.0205, 0.6429], ["Ta", 0.2115, 0.8817, 0.61], ["Ta", 0.8613, 0.5531, 0.8371], ["O", 0.0837, 0.3298, 0.711], ["O", 0.612, 0.1867, 0.5642], ["Ta", 0.1822, 0.1042, 0.8086], ["O", 0.2799, 0.998, 0.6527], ["Ta", 0.3355, 0.8381, 0.7809], ["O", 0.0174, 0.4324, 0.5803], ["O", 0.1517, 0.658, 0.9875], ["O", 0.7095, 0.7337, 0.6383], ["O", 0.8812, 0.8706, 0.6727], ["O", 0.8414, 0.4557, 0.7924], ["O", 0.5934, 0.1275, 0.4597], ["Ba", 0.0391, 0.6587, 0.7087], ["O", 0.027, 0.9726, 0.8066], ["O", 0.0646, 0.2152, 0.7889], ["O", 0.3555, 0.4865, 0.8691], ["Ba", 0.7422, 0.3257, 0.7153], ["O", 0.6537, 0.0033, 0.7195], ["Ta", 0.4269, 0.5866, 0.82], ["O", 0.2935, 0.2321, 0.7035], ["O", 0.3655, 0.9354, 0.7299], ["O", 0.5668, 0.7574, 0.5666], ["O", 0.836, 0.9556, 0.8696], ["O", 0.1208, 0.2794, 0.6277], ["O", 0.2604, 0.1741, 0.4978], ["O", 0.9974, 0.5249, 0.8739], ["O", 0.8841, 0.145, 0.5927], ["O", 0.7762, 0.9527, 0.9574], ["O", 0.9622, 0.7845, 0.9581], ["Ta", 0.48, 0.4666, 0.6613], ["Ba", 0.486, 0.1173, 0.6641], ["O", 0.7664, 0.2626, 0.4921], ["O", 0.8328, 0.3386, 0.5635], ["O", 0.1605, 0.5193, 0.6494], ["Ta", 0.3775, 0.3958, 0.9194], ["O", 0.4378, 0.4637, 0.4892], ["Ba", 0.3975, 0.3247, 0.5484], ["O", 0.8677, 0.3975, 0.6505], ["O", 0.4015, 0.6768, 0.7603], ["O", 0.596, 0.4995, 0.7128], ["O", 0.7673, 0.5651, 0.5749], ["O", 0.3076, 0.7104, 0.8273], ["O", 0.3771, 0.8675, 0.9809], ["O", 0.5673, 0.706, 0.956], ["O", 0.0066, 0.8198, 0.88], ["Ta", 0.62, 0.607, 0.912], ["O", 0.5527, 0.8881, 0.6503], ["O", 0.878, 0.3622, 0.9807], ["Ta", 0.93, 0.4159, 0.9178], ["O", 0.1242, 0.6273, 0.4576], ["O", 0.3973, 0.9806, 0.4807], ["O", 0.1871, 0.8138, 0.7491], ["O", 0.2744, 0.9569, 0.8161], ["Ba", 0.8572, 0.2, 0.8303], ["O", 0.7827, 0.5402, 0.4899], ["Ta", 0.3742, 0.3106, 0.7513], ["O", 0.8108, 0.4067, 0.8759], ["Ta", 0.5566, 0.649, 0.7344], ["O", 0.3613, 0.7893, 0.61], ["O", 0.6575, 0.094, 0.8058], ["O", 0.6688, 0.7714, 0.7252], ["O", 0.5183, 0.2537, 0.7407], ["O", 0.9975, 0.4424, 0.4917], ["O", 0.1308, 0.0664, 0.4506], ["Ta", 0.8402, 0.6953, 0.5996], ["O", 0.0084, 0.0371, 0.9338], ["O", 0.0638, 0.4824, 0.9507], ["O", 0.8048, 0.0334, 0.5208], ["O", 0.0605, 0.9747, 0.6106], ["O", 0.9276, 0.8946, 0.4572], ["O", 0.7488, 0.6391, 0.872], ["Ta", 0.2326, 0.9918, 0.5032], ["O", 0.4526, 0.2834, 0.9565], ["Ta", 0.2143, 0.3585, 0.6676], ["Ta", 0.8805, 0.4899, 0.5337], ["O", 0.23, 0.8286, 0.4811], ["O", 0.3552, 0.3632, 0.6319], ["O", 0.9608, 0.644, 0.6338], ["O", 0.749, 0.0238, 0.6433], ["O", 0.2717, 0.9719, 0.56], ["O", 0.2901, 0.4943, 0.9554], ["O", 0.0447, 0.0174, 0.6926], ["O", 0.5125, 0.6506, 0.8702], ["Ta", 0.7615, 0.1847, 0.546], ["O", 0.5799, 0.3412, 0.6543], ["O", 0.5442, 0.4625, 0.9187], ["O", 0.9403, 0.1823, 0.6664], ["O", 0.8751, 0.8491, 0.5767], ["O", 0.3491, 0.4453, 0.7063], ["O", 0.6284, 0.1218, 0.9823], ["Ta", 0.6454, 0.9588, 0.7773], ["O", 0.1459, 0.745, 0.5847], ["O", 0.7862, 0.8799, 0.7922], ["O", 0.2421, 0.5281, 0.5633], ["O", 0.4983, 0.5582, 0.6109], ["O", 0.5846, 0.6479, 0.4632], ["O", 0.9353, 0.6926, 0.811], ["Ba", 0.3883, 0.6828, 0.5238], ["Ta", 0.0305, 0.1724, 0.7274], ["Ta", 0.2089, 0.9396, 0.7041], ["O", 0.31, 0.2079, 0.7958], ["Ta", 0.1428, 0.159, 0.9245], ["O", 0.2585, 0.2778, 0.9097], ["Ta", 0.9462, 0.3036, 0.6154], ["Ta", 0.7068, 0.8862, 0.6757], ["O", 0.0622, 0.958, 0.5207], ["Ta", 0.9018, 0.9004, 0.5176], ["Ba", 0.1765, 0.6709, 0.8953]]}, "definitions": "The barrier for holes is the channel's valence edge less the insulator's, and that for electrons is the insulator's conduction edge less the channel's. By our own rule, the glass's valence edge passes over one filled level for every 20 anions, which in oxides usually puts it 0.2 to 0.7 eV under the highest, and with nitrogen can put it further. Its conduction edge passes over up to as many empty levels that are spread over fewer than ten atoms.", "run_times": ["r²SCAN and HSE06 on the channel's crystal in our DFT code (8 atoms): 227 s on 16 vCPUs (AMD EPYC).", "melt, quench and vibrations of the glass with PET-MAD, 6 runs (96 atoms): 2,279 to 2,693 s each on 4 vCPUs (AMD EPYC).", "r²SCAN relaxation of the glass in our DFT code, 6 runs (96 atoms): 522 to 779 s each on 16 vCPUs (AMD EPYC, Intel Xeon).", "levels of the glass in our DFT code, once with HSE06 and twice with dielectric-dependent PBE0, 6 runs (96 atoms): 203 to 395 s each on 16 vCPUs (AMD EPYC).", "melt and quench of the insulator on the channel with PET-MAD, 10 runs (216 atoms): 884 to 1,114 s each on 16 vCPUs (AMD EPYC, Intel Xeon).", "r²SCAN relaxation of the stack in our DFT code, 10 runs (216 atoms): 244 to 670 s each on 16 vCPUs (AMD EPYC, Intel Xeon)."]}